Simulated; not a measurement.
{"formula": "Cu3SbS4", "space_group": "I-42m", "property": "core-level shift in X-ray photoemission", "of": {"line": "Cu 2p", "reference": "copper, in space group 225"}, "method": {"name": "r²SCAN without spin–orbit coupling, with a core electron lifted to the Fermi level on one atom in a supercell of 64 atoms, and the valence electrons relaxed (ΔSCF). Our own script subtracts the reference crystal's result", "program": "VASP 6.6.1", "known_error": "In our tests on 43 lines of metals it missed the measured shifts by 0.3 eV on average, and Pd's and Pt's in intermetallics were about 0.6 too high."}, "notes": ["The sites of Cu are numbered as the structure lists them, and a value without a site is the mean over its atoms.", "A positive shift is a higher binding energy than the reference's. The initial-state part is from the level's depth in the ground state, and the screening part is positive where the hole is screened less well than in the reference. Satellites, vibrations and surfaces are left out.", "The level's depth is from the crystal's own cell, and the screening part from two runs of the supercell with the same settings, with the hole and without. There the hole's atom is a species of its own, and the others may have softer PAW files.", "The reference was calculated at its measured structure.", "The remaining notes are on the crystal's structure and ground state.", "r²SCAN puts Cu's and Ag's filled d levels too high, so such a compound's gap is typically 0.6 to 1.1 eV too narrow, and can close."], "structure": {"cell": {"a": 5.371, "c": 10.741}, "sites": [["Cu", "2a", 0, 0, 0], ["Cu", "4d", 0, 0.5, 0.25], ["Sb", "2b", 0, 0, 0.5], ["S", "8i", 0.238, 0.238, 0.1317]], "relaxed_in": "r²SCAN", "starting_structure": "a measured one from the Crystallography Open Database"}, "values": {"binding_energy_from_the_fermi_level_eV": 932.35, "binding_energy_shift_eV": -0.35, "initial_state_part_eV": -0.81, "screening_part_eV": 0.46, "binding_energy_from_the_fermi_level_by_site_eV": {"Cu1": 932.34, "Cu2": 932.35}, "binding_energy_shift_by_site_eV": {"Cu1": -0.36, "Cu2": -0.35}, "initial_state_part_by_site_eV": {"Cu1": -0.8, "Cu2": -0.82}, "screening_part_by_site_eV": {"Cu1": 0.44, "Cu2": 0.47}, "counted_from": "the Fermi level", "reference_counted_from": "the Fermi level"}, "ground_state": {"method": "r²SCAN", "program": "our DFT code", "energy_above_hull_meV_per_atom": 15, "magnetic_order": "none"}, "run_times": {"this_property": ["VASP, r²SCAN ground state with its core levels, 2 runs: 18 s (1 atom, 26×26×26 k-mesh) and 68 s (8 atoms, 600 k-points) on 16 vCPUs (AMD EPYC).", "VASP, r²SCAN ΔSCF core-level binding energy from a ground state and a core-hole run, 3 runs: from 3.9 min (27 atoms, 4×4×4 k-mesh) to 18 min (64 atoms, 16 k-points) on 16 vCPUs (AMD EPYC), summing to 39 min.", "Together these used 11 vCPU-hours.", "Its runs, timed or not, include those on its reference."]}}